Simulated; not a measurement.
{"formula": "Nb2MnPd", "space_group": "P4/mmm", "property": "altermagnetism and spin splitting", "method": {"name": "r²SCAN", "program": "dft", "known_error": "Its classing of a given order agreed with a second analysis for all 137 antiferromagnets in our tests, so it is as sure as the calculated order and structure."}, "notes": ["The remaining notes are on the crystal's structure and ground state.", "r²SCAN can give a metal moments that are too large, or that the real one lacks, and can choose the wrong order."], "values": {"is_altermagnet": false, "largest_spin_moment_within_a_sphere_μB": 3.5}, "structure": {"cell": {"a": 2.829, "c": 8.057}, "sites": [["Nb", "2g", 0, 0, 0.2449], ["Mn", "1c", 0.5, 0.5, 0], ["Pd", "1d", 0.5, 0.5, 0.5]], "relaxed_in": "r²SCAN", "starting_structure": "a calculated one from the Alexandria database"}, "ground_state": {"method": "r²SCAN", "program": "dft", "energy_above_hull_meV_per_atom": 129, "magnetic_order": "antiferromagnetic"}, "notes_on_the_results": {"notes": ["In the calculated order, spins are parallel out to 8.00 Å, and opposed in all of the Mn–Mn pairs at 8.06 Å and in none at 8.49 Å. The real crystal's pattern can be another.", "It isn't an altermagnet, since a translation takes one spin's atoms to the other's, which makes the two spins' bands the same at every k-point. None of the orders that were searched is one."]}}